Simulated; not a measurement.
{"formula": "MoS2Cl3", "space_group": "P2_1/c", "property": "effective masses", "method": {"name": "r²SCAN+U+rVV10 without spin–orbit coupling or phonons, as the bare bands' conductivity masses, averaged over each edge's carriers at 300 K", "program": "The DFT code and BoltzTraP2 26.3.1"}, "notes": ["A carrier's mass is the harmonic mean over directions.", "The distance to the next band is the least at one k-point, among the states within 0.1 eV of the edge.", "Spin–orbit coupling splits a degenerate valence top, and can make the holes' density-of-states mass lighter.", "The moments are held in their order, which a real crystal may have lost at 300 K. Another order, even of nearly the same energy, can halve or double a heavy mass.", "These masses can depend strongly on the U, and with the same U two codes differed by a quarter in one of our tests. Real carriers in such a crystal may hop as small polarons, which are left out.", "Coordinates of k are in the reciprocal axes of the conventional cell.", "The remaining notes are on the crystal's structure and ground state.", "r²SCAN+U+rVV10 can choose the wrong magnetic order, or give one to a crystal that really has none."], "caution": "Some of these results are doubtful; see the notes after them.", "values": {"electron_mass_mₑ": 2.4, "electron_masses_by_direction_mₑ": {"at 5° from a": 1.2, "at 5° from the normal to the ab plane": 4.3, "along b": 5.2}, "electron_density_of_states_mass_mₑ": 2.4, "effective_density_of_conduction_states_at_300_K_per_cm3": 9.3e+19, "conduction_bottom_at": "zone-boundary point k = (0.5, 0, 0)", "distance_to_the_next_conduction_band_of_its_spin_eV": 0.04, "hole_mass_mₑ": 3.3, "hole_masses_by_direction_mₑ": {"along b": 1.3, "at 31° from [101]": 11, "at 12° from [10−1]": 14}, "hole_density_of_states_mass_mₑ": 7.0, "effective_density_of_valence_states_at_300_K_per_cm3": 4.6e+20, "valence_top_at": "zone-boundary point k = (0.5, 0.5, −0.5)", "distance_to_the_next_valence_band_of_its_spin_eV": 0.0}, "structure": {"cell": {"a": 6.352, "b": 7.172, "c": 13.463, "beta": 116.46}, "sites": [["Mo", "4e", 0.2192, 0.1116, 0.0083], ["S", "4e", 0.1603, 0.5568, 0.6566], ["S", "4e", 0.1819, 0.7261, 0.5452], ["Cl", "4e", 0.2614, 0.1367, 0.4054], ["Cl", "4e", 0.2994, 0.1521, 0.6498], ["Cl", "4e", 0.3476, 0.5707, 0.3789]], "relaxed_in": "r²SCAN+U+rVV10 (U = 2.7 eV on Mo)", "starting_structure": "a calculated one from the Materials Project"}, "ground_state": {"method": "r²SCAN+U+rVV10", "program": "dft", "energy_above_hull_meV_per_atom": 196, "magnetic_order": "antiferromagnetic"}, "notes_on_the_results": {"notes": ["Two bands of one spin meet at the valence top, to within 5 meV.", "HSE06 puts the valence top at zone-boundary point k = (0.5, 0, 0), so the holes' masses may differ from these.", "The remaining notes are on the crystal's structure and ground state.", "A U works against bonds between atoms of Mo or W, and favours moments in their place. In this crystal, atoms of Mo or W have moments, and their polyhedra share edges or faces. Not all such neighbours really bond. But if these do, their moments, their couplings and the gap may be false, and a form with shorter bonds may be more stable.", "The gap in r²SCAN+U+rVV10 may be too narrow, but a U on Mo or W can also open a gap in a crystal that is really a metal."], "on_the_method": {"known_error": "We have no test on magnets or on bands as narrow as its holes', whose masses depend strongly on the functional and the U, and whose real carriers often hop as small polarons."}}, "run_times": {"this_property": ["r²SCAN+U+rVV10 single point with band energies, 5 runs (24 atoms, 72 k-points, spin-polarised): from 64 s (bands at 36 k-points) to 16 min (bands at 320 k-points) on 16 vCPUs (Intel Xeon), summing to 35 min.", "BoltzTraP2, band interpolation and Boltzmann transport (24 atoms, 24 bands, 486 irreducible k-points): 7 s on 4 vCPUs (AMD EPYC).", "Together these used 9.4 vCPU-hours."]}}